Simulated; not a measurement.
{"formula": "Nb3Se4", "space_group": "C2/m", "property": "magnetic moments under pressure", "method": {"name": "r²SCAN, from cells of slightly less and more volume with the shape and atoms relaxed, at 0 K", "program": "dft", "known_error": "In our tests of r²SCAN on three strongly magnetic metals, the net moment's fall with pressure was within 12% of the measured one in two of them, but three times too small in YFe₂, and in 29 crystals whose d ln m/d ln V was 1 or more, another meta-GGA found no magnetic order in half, and typically differed by a factor of two in the rest."}, "notes": ["The remaining notes are on the crystal's structure and ground state.", "r²SCAN can give a metal moments that are too large, or that the real one lacks, and can choose the wrong order."], "structure": {"cell": {"a": 14.166, "b": 3.495, "c": 6.372, "beta": 114.68}, "sites": [["Nb", "2a", 0, 0, 0], ["Nb", "4i", 0.2562, 0, 0.3245], ["Se", "4i", 0.105, 0, 0.4509], ["Se", "4i", 0.36, 0, 0.0213]], "relaxed_in": "r²SCAN", "starting_structure": "a guess, made by putting other elements into another crystal's structure, and relaxing or resizing it with learned potentials"}, "values": {"log_moment_slope_with_log_volume": 1.59, "hydrostatic_bulk_modulus_GPa": 90.5}, "ground_state": {"method": "r²SCAN", "program": "dft", "energy_above_hull_meV_per_atom": 56, "magnetic_order": "antiferromagnetic"}, "notes_on_the_results": {"notes": ["With 2% less and more volume (steps of 0.02 in ln V), and the shape and atoms relaxed, in the same magnetic order, the pressure changes by +1.91 and −1.71 GPa, which is a bulk modulus of 90.5 GPa. Each 1% of volume changes a by 0.38%, b by 0.34% and c by 0.36%, and the angles too.", "The integral of the spin density's size, which is 0.27 μB per atom, changes by −3.38% when squeezed and by +2.99% when stretched, so d ln m/d ln V is 1.59.", "The remaining notes are on the crystal's structure and ground state.", "The crystal lies 56 meV per atom above another structure of this formula, a measured one (COD 1528080) in space group P6_3/m."]}, "run_times": {"this_property": ["r²SCAN relaxation in a fixed cell, 9 runs (14 atoms, 7×7×7 k-mesh, spin-polarised): from 55 s (4 steps) to 2.6 min (6 steps) on 16 vCPUs, summing to 14 min."]}}